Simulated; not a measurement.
{"material": "amorphous SiO₂/largely crystalline HfO₂ with an oxide layer of 50% Dy and 50% P", "family": "dipole layers between amorphous silica and largely crystalline hafnia", "design": {"dopant": "Dy", "codopant": "P", "share": 50}, "added_cations_1e14_per_cm2": {"Dy": 3.63, "P": 3.63}, "method": "Learned potentials made this structure. NEP89 quenched the two films, and PET-MAD relaxed them, and then, with every mass set to 25 u, melted the middle of the stack at 5000 K, held it at 3200 K for 4.5 ps, cooled it to 1400 K in 9 ps and then to 100 K, and relaxed it. r²SCAN in our DFT code at 500 eV (PAW, Γ point, dipole correction) then relaxed it for up to 12 steps, towards 0.12 eV/Å. Atoms tagged 0 stayed where the potentials put them, and those tagged 2 moved as one body. The undoped stacks' and crystalline oxides' values were calculated beforehand in our DFT code, with the same PAW files. A threshold shift is the vacuum step of a blank, which is the same stack with a layer of HfO₂, less this stack's. The learned potential is poor for open 4f shells, so it melted Y in place of Dy, and only the DFT relaxation tells the two apart. There Dy is trivalent, with its 4f electrons held in the core, so their levels are left out of the gap. In trials with P alone, no chain of bonds joined the silica to the hafnia in 3 of 16 cells. The shift of such a cell is that of two separate faces with the oxide between them, and not of a bonded gate stack.", "check_against_measurements": "This method missed its check: for six elements, differences between mean shifts were 0.32 V off, where 0.25 was allowed and predicting no change gives 0.44. That supports a large change's direction, and not its size. The other quantities are unchecked. Measured with Dy alone, in other stacks: about −0.25 V from a 1 nm cap, of which an unknown share reached the interface (Van Elshocht et al., Journal of Vacuum Science and Technology B 27, 209, 2009). No measured shift was compared for P.", "limits": "There is no silicon channel, gate metal or fixed charge, and the layer was put at the interface by hand. The potentials have no explicit long-range electrostatics. PET-MAD's energies favour large dipoles more than r²SCAN's do, so it probably exaggerates differences between layers. The slab's free faces can set its gap. The melt's height is fixed by an assumed volume for each oxide, which the added thickness mostly repeats.", "note": "This is one small glass. Its step scatters from glass to glass by 0.6 to 1.2 V, depending on the layer, so only the mean of many is a prediction. A state's shares are as our DFT code divides it among the atoms, and another division would give other shares.", "caution": "Some of these results are doubtful; see the notes after them.", "zero_of_the_shifts": "The blank only adds HfO₂ to HfO₂, which should shift nothing, yet its vacuum step lies 0.26 ± 0.05 V from that of the stack with no layer, for an unknown cause. So the zero of these shifts is unsure by about that much, and those from the blank were mostly more negative than the measured ones. This layer's mean shift is negative from the blank and positive from the stack with no layer, so the calculation doesn't show which way it moves a threshold.", "threshold_shift_of_all_cells_V": {"mean": -0.204, "standard_error": 0.08, "cells": 128, "mean_from_the_stack_with_no_layer": 0.061}, "r2SCAN": {"vacuum_step_hafnia_less_silica_eV": -0.494, "slab_gap_eV": 4.204, "highest_filled_state_shares": {"Si": 0.0, "O": 0.95, "Hf": 0.05, "P": 0.0, "Dy": 0.0}, "lowest_empty_state_shares": {"Si": 0.13, "O": 0.57, "Hf": 0.03, "P": 0.01, "Dy": 0.26}, "threshold_shift_V": -1.598, "largest_force_left_eV_per_angstrom": 0.075, "dopants": {"Dy": {"effective_coordination_number": 4.52, "oxygen_bond_angstrom": 2.207, "share_of_its_oxygens_on_Si": 0.17, "share_of_its_oxygens_on_Hf": 0.44}, "P": {"effective_coordination_number": 3.93, "oxygen_bond_angstrom": 1.539, "share_of_its_oxygens_on_Si": 0.19, "share_of_its_oxygens_on_Hf": 0.38}}, "Si_O_Si_bridges": 45, "oxygens_on_one_Si": 6, "O_O_bonds": 0}, "structure_from_the_learned_potentials": {"cell_angstrom": [10.5, 10.5, 30.0], "elements": "Si O Si Si Si O O O O Si O O Si O O O O O Si O O Si O O Si Si O Si O Si O O O O Si O O Si O Si O O O Si Si O Si Si Si O Si O O O Si O O O O O O O O Si O O O O O Si O O O Hf Hf Hf Hf Hf Hf O Hf O Hf O O O O O Hf Hf O O O O Hf O O O Hf O O O O O Hf O O O O Hf Hf Hf Hf O O O O O O O O Hf O Hf O O O Hf O O O O Hf O O O O Hf O Hf O O Hf O O O O O P Dy O Dy O O O O Dy Dy O O O O O P O P O P", "tags": "111101100011101111100011001001100010010001111001001111000110010000110111121221211111212122211222211112121211212212112211112112211122112222221222111111111111111111111111", "positions_angstrom": [[0.217, 0.706, 13.103], [9.369, 0.061, 12.461], [5.802, 6.714, 11.281], [2.314, 7.325, 9.72], [8.864, 7.868, 6.578], [0.288, 2.261, 12.435], [1.415, 6.122, 10.353], [5.533, 2.681, 6.916], [7.373, 4.471, 6.276], [2.384, 2.802, 9.132], [2.541, 8.171, 13.797], [8.669, 0.95, 10.054], [2.734, 6.782, 14.627], [10.433, 10.126, 8.807], [4.593, 9.892, 10.4], [9.574, 7.365, 10.417], [8.04, 5.578, 9.924], [3.075, 1.543, 9.847], [8.185, 7.146, 9.587], [9.747, 3.645, 5.627], [7.304, 3.575, 8.72], [9.928, 2.061, 6.007], [4.271, 6.268, 14.158], [1.375, 10.182, 12.513], [4.35, 5.27, 9.036], [6.373, 3.944, 7.426], [2.422, 8.355, 10.984], [0.784, 9.171, 7.795], [3.167, 4.187, 8.917], [0.143, 6.464, 11.301], [10.383, 4.96, 11.987], [6.188, 0.344, 5.897], [8.029, 0.079, 7.742], [1.421, 7.861, 8.48], [0.106, 3.415, 11.309], [2.064, 2.247, 7.668], [4.922, 0.519, 8.25], [5.736, 1.708, 12.371], [10.311, 8.581, 6.658], [8.949, 4.845, 6.409], [3.718, 6.763, 9.115], [0.468, 7.522, 12.49], [6.395, 6.171, 12.737], [8.621, 4.266, 9.254], [4.528, 0.862, 9.785], [1.906, 10.106, 7.111], [2.13, 1.106, 6.535], [8.145, 0.512, 11.531], [5.07, 1.144, 6.75], [5.334, 5.141, 7.767], [5.514, 9.531, 11.671], [5.021, 8.004, 11.939], [7.11, 9.764, 11.376], [9.288, 3.358, 10.372], [7.746, 10.481, 6.137], [3.649, 1.097, 5.951], [9.071, 6.394, 5.904], [5.153, 5.415, 10.511], [5.393, 1.852, 10.748], [9.815, 1.931, 7.636], [0.899, 1.515, 5.536], [5.223, 0.172, 12.808], [9.45, 4.824, 7.966], [9.256, 0.728, 8.575], [8.181, 7.773, 8.063], [7.981, 8.925, 5.697], [1.526, 5.755, 14.516], [7.372, 1.718, 12.299], [8.751, 1.072, 5.42], [1.716, 8.611, 12.446], [6.777, 7.544, 10.272], [1.246, 3.251, 10.186], [9.332, 6.424, 16.561], [7.108, 9.088, 24.151], [5.577, 7.564, 19.155], [8.858, 6.504, 23.052], [5.355, 1.252, 23.05], [3.558, 4.751, 20.493], [5.356, 6.501, 23.053], [5.506, 8.977, 20.7], [7.202, 4.997, 20.434], [8.858, 3.708, 20.696], [8.822, 2.324, 19.204], [2.92, 5.835, 18.547], [1.854, 10.383, 24.521], [0.11, 3.505, 18.901], [0.111, 5.095, 22.573], [7.366, 6.476, 18.986], [0.107, 9.09, 24.152], [1.856, 6.502, 23.057], [0.103, 10.344, 22.568], [1.975, 0.989, 20.794], [6.753, 8.959, 18.359], [3.604, 10.34, 22.566], [0.107, 3.838, 24.154], [7.108, 2.365, 22.762], [1.854, 2.689, 24.577], [1.923, 6.263, 20.907], [9.01, 7.594, 18.142], [7.125, 1.042, 18.941], [8.86, 8.978, 20.086], [8.858, 7.939, 24.579], [1.78, 3.746, 20.78], [5.356, 10.38, 24.522], [7.182, 10.117, 20.34], [0.108, 7.621, 22.762], [7.724, 0.968, 15.295], [8.868, 6.157, 21.04], [8.854, 10.381, 24.526], [3.678, 9.93, 20.52], [8.858, 1.253, 23.052], [3.607, 9.088, 24.15], [0.04, 10.061, 20.385], [1.856, 7.942, 24.58], [3.625, 8.368, 19.094], [5.258, 6.25, 20.738], [7.108, 10.338, 22.566], [3.606, 7.614, 22.764], [5.34, 1.027, 20.918], [0.083, 0.959, 18.934], [7.107, 3.54, 18.955], [5.461, 2.33, 19.313], [0.106, 2.372, 22.759], [1.724, 2.341, 19.303], [8.855, 9.157, 16.781], [7.107, 7.615, 22.763], [8.853, 5.13, 24.524], [1.754, 7.542, 19.3], [8.871, 0.971, 20.876], [0.039, 6.406, 19.026], [5.356, 2.688, 24.576], [3.603, 5.088, 22.57], [0.003, 4.956, 20.464], [5.36, 3.781, 20.735], [7.104, 5.089, 22.568], [3.606, 2.365, 22.763], [5.354, 5.13, 24.526], [3.605, 3.837, 24.154], [8.858, 2.689, 24.579], [1.854, 1.254, 23.048], [5.034, 6.507, 17.458], [5.357, 7.94, 24.577], [7.107, 3.836, 24.152], [1.856, 5.132, 24.533], [3.654, 4.642, 16.446], [1.772, 8.973, 20.737], [0.287, 0.642, 14.692], [4.448, 10.093, 16.493], [3.649, 5.953, 17.164], [6.781, 9.622, 16.183], [3.557, 3.2, 19.082], [0.052, 0.068, 16.756], [2.337, 1.024, 17.24], [4.106, 0.545, 18.838], [7.109, 3.143, 16.322], [6.214, 7.917, 14.684], [5.255, 3.538, 15.37], [9.952, 5.266, 14.985], [4.743, 2.0, 17.058], [9.16, 1.9, 17.084], [6.43, 5.41, 15.035], [0.447, 8.877, 18.457], [9.169, 3.19, 14.951], [5.854, 6.524, 14.205], [2.882, 7.038, 16.302], [8.275, 2.305, 15.843], [5.143, 2.755, 13.396], [3.864, 0.738, 17.28]]}, "structure_after_r2SCAN": {"cell_angstrom": [10.5, 10.5, 30.0], "elements": "Si O Si Si Si O O O O Si O O Si O O O O O Si O O Si O O Si Si O Si O Si O O O O Si O O Si O Si O O O Si Si O Si Si Si O Si O O O Si O O O O O O O O Si O O O O O Si O O O Hf Hf Hf Hf Hf Hf O Hf O Hf O O O O O Hf Hf O O O O Hf O O O Hf O O O O O Hf O O O O Hf Hf Hf Hf O O O O O O O O Hf O Hf O O O Hf O O O O Hf O O O O Hf O Hf O O Hf O O O O O P Dy O Dy O O O O Dy Dy O O O O O P O P O P", "tags": "111101100011101111100011001001100010010001111001001111000110010000110111121221211111212122211222211112121211212212112211112112211122112222221222111111111111111111111111", "positions_angstrom": [[0.362, 0.693, 12.943], [9.466, 0.046, 12.404], [5.85, 6.75, 11.195], [2.312, 7.293, 9.691], [8.864, 7.868, 6.578], [0.39, 2.228, 12.28], [1.372, 6.111, 10.3], [5.533, 2.681, 6.916], [7.373, 4.471, 6.276], [2.384, 2.802, 9.132], [2.716, 8.19, 13.702], [8.692, 0.98, 10.044], [3.092, 6.777, 14.435], [10.433, 10.126, 8.807], [4.615, 9.899, 10.401], [9.55, 7.397, 10.46], [8.03, 5.61, 9.911], [3.088, 1.565, 9.872], [8.183, 7.176, 9.58], [9.747, 3.645, 5.627], [7.304, 3.575, 8.72], [9.928, 2.061, 6.007], [4.653, 6.4, 13.999], [1.474, 10.148, 12.315], [4.35, 5.27, 9.036], [6.373, 3.944, 7.426], [2.504, 8.282, 10.948], [0.784, 9.171, 7.795], [3.167, 4.187, 8.917], [0.15, 6.488, 11.29], [10.42, 4.974, 11.993], [6.188, 0.344, 5.897], [8.029, 0.079, 7.742], [1.421, 7.861, 8.48], [0.117, 3.431, 11.258], [2.064, 2.247, 7.668], [4.922, 0.519, 8.25], [5.81, 1.74, 12.27], [10.311, 8.581, 6.658], [8.949, 4.845, 6.409], [3.718, 6.763, 9.115], [0.552, 7.505, 12.493], [6.682, 6.246, 12.525], [8.605, 4.291, 9.255], [4.536, 0.863, 9.777], [1.906, 10.106, 7.111], [2.13, 1.106, 6.535], [8.21, 0.497, 11.52], [5.07, 1.144, 6.75], [5.334, 5.141, 7.767], [5.566, 9.545, 11.656], [5.086, 8.013, 11.917], [7.174, 9.746, 11.38], [9.26, 3.406, 10.394], [7.746, 10.481, 6.137], [3.649, 1.097, 5.951], [9.071, 6.394, 5.904], [5.166, 5.43, 10.494], [5.47, 1.858, 10.651], [9.815, 1.931, 7.636], [0.899, 1.515, 5.536], [5.28, 0.227, 12.749], [9.45, 4.824, 7.966], [9.256, 0.728, 8.575], [8.181, 7.773, 8.063], [7.981, 8.925, 5.697], [1.987, 5.667, 14.211], [7.443, 1.717, 12.252], [8.751, 1.072, 5.42], [1.819, 8.586, 12.392], [6.733, 7.598, 10.128], [1.197, 3.296, 10.084], [9.831, 6.402, 16.189], [7.671, 8.992, 23.766], [6.102, 7.475, 18.788], [9.421, 6.407, 22.668], [5.919, 1.156, 22.665], [4.117, 4.641, 20.136], [5.919, 6.405, 22.669], [6.043, 8.865, 20.345], [7.759, 4.919, 20.057], [9.426, 3.632, 20.338], [9.376, 2.256, 18.863], [3.433, 5.71, 18.27], [2.418, 10.286, 24.136], [0.672, 3.438, 18.525], [0.674, 4.999, 22.188], [7.894, 6.408, 18.6], [0.67, 8.994, 23.767], [2.419, 6.406, 22.672], [0.667, 10.248, 22.183], [2.541, 0.89, 20.403], [7.236, 8.913, 18.029], [4.168, 10.243, 22.181], [0.67, 3.742, 23.769], [7.671, 2.269, 22.377], [2.418, 2.592, 24.193], [2.456, 6.171, 20.539], [9.548, 7.511, 17.801], [7.684, 0.957, 18.55], [9.397, 8.898, 19.715], [9.421, 7.843, 24.194], [2.338, 3.644, 20.411], [5.919, 10.284, 24.138], [7.707, 10.029, 19.963], [0.671, 7.524, 22.377], [8.155, 0.982, 15.005], [9.43, 6.08, 20.638], [9.418, 10.285, 24.142], [4.218, 9.825, 20.15], [9.421, 1.156, 22.667], [4.17, 8.992, 23.766], [0.583, 9.971, 20.026], [2.42, 7.846, 24.196], [4.158, 8.282, 18.721], [5.812, 6.147, 20.353], [7.672, 10.242, 22.182], [4.169, 7.518, 22.38], [5.912, 0.921, 20.532], [0.622, 0.902, 18.6], [7.666, 3.463, 18.605], [6.026, 2.239, 18.95], [0.669, 2.276, 22.374], [2.28, 2.265, 18.93], [9.358, 9.119, 16.498], [7.671, 7.519, 22.378], [9.417, 5.034, 24.139], [2.294, 7.469, 18.947], [9.414, 0.877, 20.506], [0.593, 6.333, 18.634], [5.92, 2.592, 24.191], [4.166, 4.991, 22.186], [0.571, 4.88, 20.079], [5.921, 3.677, 20.374], [7.667, 4.993, 22.183], [4.169, 2.269, 22.378], [5.918, 5.033, 24.141], [4.168, 3.74, 23.769], [9.421, 2.593, 24.195], [2.417, 1.158, 22.664], [5.486, 6.41, 17.094], [5.92, 7.843, 24.192], [7.67, 3.74, 23.767], [2.42, 5.035, 24.148], [4.049, 4.576, 16.112], [2.315, 8.876, 20.392], [0.598, 0.656, 14.497], [4.924, 10.02, 16.119], [4.09, 5.862, 16.874], [7.299, 9.635, 15.914], [4.123, 3.11, 18.714], [0.537, 0.004, 16.515], [2.877, 1.0, 16.905], [4.657, 0.448, 18.47], [7.635, 3.178, 16.025], [6.664, 7.958, 14.465], [5.725, 3.528, 15.159], [10.41, 5.212, 14.618], [5.307, 1.904, 16.709], [9.666, 1.868, 16.753], [6.82, 5.44, 14.797], [0.993, 8.824, 18.122], [9.641, 3.156, 14.615], [6.238, 6.58, 14.02], [3.228, 6.962, 16.115], [8.762, 2.295, 15.541], [5.241, 2.853, 13.223], [4.389, 0.666, 16.928]]}, "notes_on_the_results": {"known_limit": "Where our DFT code holds a lanthanide's 4f shell in the core, it uses pslibrary's PAW files with an added f projector. That projector was set by agreement with VASP, so a repeat in VASP isn't wholly independent. "}, "run_times": ["melt and quench of 2 cells with the learned potential PET-MAD, 64 runs (168 atoms): 2,572 to 6,268 s each on 4 vCPUs (AMD EPYC, Intel Xeon).", "r²SCAN relaxation in our DFT code, 128 runs (168 atoms): 143 to 1,090 s each on 16 vCPUs (AMD EPYC, Intel Xeon).", "HSE06 single point in our DFT code, 4 runs (168 atoms): 658 to 1,428 s each on 16 vCPUs (AMD EPYC, Intel Xeon)."]}